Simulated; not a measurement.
{"formula": "UO2(SeO3)", "space_group": "P2_1/m", "property": "Seebeck coefficient against doping and temperature", "of": {"carriers": "holes"}, "method": {"name": "Boltzmann equation at a constant relaxation time, on HSE06's bands with spin–orbit coupling, as our own script fitted them to its levels and r²SCAN's", "program": "The DFT code and BoltzTraP2 26.3.1", "known_error": "In our only tests with gaps over 1 eV in r²SCAN, on three oxides and TiCoSb, whose gaps reach 2.2 eV, it fell short of all 14 measured coefficients, typically by a third. Our checks add no k-points between the lines that a note describes, so a value can occasionally be off by several times what they show, above all where many bands cross near an edge, as in a supercell."}, "notes": ["Each mass is that of one parabolic band with as many holes and the same conductivity or Seebeck coefficient.", "The values without an axis are for grains of all orientations side by side. In so low a symmetry the axes are the conductivity's principal ones, which are found anew at each doping and temperature.", "While one sign of carrier conducts, the coefficient depends on how the relaxation time changes with energy, and not on its length. The second set of values has scattering in proportion to the density of states, which in doped crystals missed measurements by more, nearly always falling short, and sometimes had the wrong sign.", "Doping only moves the Fermi level in the static crystal's bands, which is crude at 10²¹ per cm³. Phonon drag and polarons are left out, and whether the crystal can be so doped or so heated isn't calculated.", "The remaining notes are on the crystal's structure and ground state.", "Where empty 5f levels set the gap, that in r²SCAN+rVV10 can be far narrower than a hybrid functional's, and we haven't tested it against measurement.", "With spin–orbit coupling a gap in r²SCAN+rVV10 is usually too narrow, so it needn't be nearer the real one than the gap without."], "caution": "Some of these results are doubtful; see the notes after them.", "structure": {"cell": {"a": 4.231, "b": 9.284, "c": 5.282, "beta": 93.17}, "sites": [["U", "2a", 0, 0, 0], ["Se", "2e", 0.3944, 0.25, 0.6739], ["O", "2e", 0.0191, 0.25, 0.782], ["O", "4f", 0.0159, 0.0961, 0.29], ["O", "4f", 0.4991, 0.6041, 0.1406]], "relaxed_in": "r²SCAN+rVV10", "starting_structure": "a measured one from the Crystallography Open Database"}, "values": {"net_doping_per_cm3": [1e+18, 1e+19, 1e+20, 1e+21], "seebeck_coefficient_microvolt_per_K": {"300 K": [641, 444, 251, 98], "600 K": [732, 534, 338, 152], "900 K": [780, 582, 384, 192]}, "seebeck_coefficient_with_scattering_by_density_of_states_microvolt_per_K": {"300 K": [583, 385, 194, 58], "600 K": [677, 479, 284, 110], "900 K": [730, 532, 335, 148]}, "seebeck_coefficient_by_axis_microvolt_per_K": {"best conducting": {"300 K": [644, 446, 254, 98], "600 K": [726, 528, 330, 139], "900 K": [762, 564, 365, 169]}, "second": {"300 K": [644, 447, 255, 110], "600 K": [752, 554, 358, 177], "900 K": [810, 612, 414, 224]}, "third": {"300 K": [625, 427, 234, 70], "600 K": [708, 510, 313, 130], "900 K": [762, 563, 366, 179]}}, "conductivity_over_relaxation_time_1e18_per_ohm_m_s": {"300 K": [0.0095, 0.095, 0.93, 8.3], "600 K": [0.0082, 0.082, 0.81, 7.4], "900 K": [0.007, 0.07, 0.69, 6.4]}, "conductivity_over_relaxation_time_by_axis_1e18_per_ohm_m_s": {"best conducting": {"300 K": [0.016, 0.16, 1.6, 14], "600 K": [0.013, 0.13, 1.3, 12], "900 K": [0.011, 0.11, 1.1, 9.6]}, "second": {"300 K": [0.0087, 0.087, 0.86, 7.9], "600 K": [0.0081, 0.081, 0.81, 7.9], "900 K": [0.0079, 0.079, 0.78, 7.7]}, "third": {"300 K": [0.0041, 0.041, 0.39, 2.8], "600 K": [0.0029, 0.029, 0.28, 2.3], "900 K": [0.0023, 0.023, 0.22, 1.9]}}, "fermi_level_below_the_valence_band_top_eV": {"300 K": [-0.13, -0.07, 0.0, 0.1], "600 K": [-0.32, -0.2, -0.07, 0.07], "900 K": [-0.53, -0.35, -0.17, 0.03]}, "conductivity_mass_in_electron_masses": {"300 K": [3.0, 3.0, 3.0, 3.4], "600 K": [3.4, 3.5, 3.5, 3.8], "900 K": [4.0, 4.0, 4.1, 4.4]}, "seebeck_mass_in_electron_masses": {"300 K": [3.1, 3.1, 3.2, 3.5], "600 K": [3.2, 3.2, 3.2, 3.1], "900 K": [3.1, 3.1, 3.1, 3.0]}, "highest_power_factor_over_relaxation_time_1e10_W_per_m_K2_s": {"300 K": 8.3, "600 K": 17, "900 K": 24}, "doping_at_that_power_factor_per_cm3": {"300 K": 7e+20, "600 K": 8e+20, "900 K": 1e+21}, "seebeck_coefficient_at_that_power_factor_microvolt_per_K": {"300 K": 119, "600 K": 166, "900 K": 192}, "gap_of_these_bands_eV": 3.85}, "ground_state": {"method": "r²SCAN+rVV10", "program": "dft", "energy_above_hull_meV_per_atom": 0, "magnetic_order": "none"}, "notes_on_the_results": {"notes": ["Those differ slightly, which adds to the error of any difference between the runs, and can by itself fail a check.", "The bands are r²SCAN's, corrected by a fit to HSE06's own levels at 56 k-points. Near the edges the fit misses a point that is left out of it by about 10 meV, on average.", "The bands have a gap of 3.85 eV, against a gap of 2.04 eV in r²SCAN with spin–orbit coupling. HSE06 places f bands only roughly, so these results would be unreliable if the narrow f bands of U lay near a band edge, which this calculation doesn't tell.", "Within 0.3 eV of their top, the valence bands have maxima at Γ (one valley).", "The sums count the calculated bands' states within 1.2 eV of the band edges, with BoltzTraP2's limit on the Fermi function's argument (fd._FD_XMAX) set to 60. For the second set, our script finds the mean squared velocity at each energy in bins of 0.005 meV, on up to eight randomly shifted k-meshes.", "BoltzTraP2 interpolated the bands from 630 k-points that symmetry leaves distinct, and misses further points near the edges by about 1 meV. The crystal's lattice planes lie up to 9.3 Å apart, so each k-point near a band edge was put on a line of 16 across the zone, at right angles to those planes. As a check, the sums were repeated with lines of half as many, and with a Fourier series that is smoother from one line to the next, each time with other random shifts. That changes the given tables of Seebeck coefficients and conductivities by 4% or less, with a coefficient's size taken as at least 86 μV/K and at most 500.", "The highest power factor is sought among the dopings of 10¹⁷ to 10²¹ per cm³ that give the coefficient the carriers' own sign, and leave the Fermi level within 0.5 eV of the gap. At 900 K it is still rising at one of those limits."]}, "run_times": {"this_property": ["r²SCAN single point, 2 runs (14 atoms): 16 s (48 k-points) and 52 s (180 k-points) on 4 vCPUs (AMD EPYC).", "r²SCAN single point with band energies (14 atoms, 48 k-points, bands at 109 k-points): 11 s on 16 vCPUs (AMD EPYC).", "r²SCAN single point with band energies (14 atoms, 48 k-points, bands at 30 k-points): 17 s on 4 vCPUs (AMD EPYC).", "r²SCAN+SOC single point with band energies, 4 runs (14 atoms, 48 k-points): from 16 s (bands at 10 k-points) to 20 s (bands at 58 k-points) on 16 vCPUs (AMD EPYC), summing to 72 s.", "Gaussian-process model of a hybrid's correction to the bands, 4 runs: 1 to 2 s each on 4 vCPUs (AMD EPYC), summing to 5 s.", "HSE06+SOC single point with band energies, 3 runs (14 atoms, 16 k-points, light settings): from 7.8 min (bands at 14 k-points) to 9.9 min (bands at 18 k-points) on 16 vCPUs (AMD EPYC), summing to 27 min.", "r²SCAN+SOC single point with band energies, 5 runs (14 atoms, 48 k-points): from 1.8 min (bands at 104 k-points) to 4.4 min (bands at 103 k-points) on 16 vCPUs (Intel Xeon), summing to 14 min.", "BoltzTraP2, band interpolation and Boltzmann transport, 3 runs (14 atoms, 15 bands): from 27 s (350 irreducible k-points) to 50 s (630 irreducible k-points) on 4 vCPUs (AMD EPYC), summing to 1.9 min.", "BoltzTraP2, band interpolation and search for valleys (14 atoms, 15 bands, 120 irreducible k-points): 2 s on 4 vCPUs (AMD EPYC).", "Together these used 12 vCPU-hours."]}}